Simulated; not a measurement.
{"formula": "ZnAl2Se4", "space_group": "I-42m", "property": "refractive index and optical absorption", "method": {"name": "r²SCAN by independent particles, moved to HSE06's gap, without excitons, local fields, phonons or spin–orbit coupling", "program": "dft", "known_error": "In our tests on 54 crystals with direct gaps over 1.2 eV, it missed the refractive index measured below the gap by 3% on average, while Abbe numbers were about a quarter too high, and absorption near the edge was often only half the measured."}, "notes": ["The onsets share the error of HSE06's gap. In our tests on 150 semiconductors to which it gave 1 to 4 eV, HSE06 missed the measured gap by 0.3 eV on average, and was up to about 1 eV too narrow in ionic ones.", "The remaining notes are on the crystal's structure and ground state.", "The gap in r²SCAN is typically 20 to 30% too narrow, by our tests."], "caution": "Some of these results are doubtful; see the notes after them.", "values": {"refractive_index_at_long_wavelengths": 2.39, "electronic_permittivity": 5.69, "refractive_index_at_589_nm": 2.51, "refractive_index_at_589_nm_by_polarisation": {"across c": 2.5, "along c": 2.52}, "birefringence_at_long_wavelengths": 0.016, "birefringence_at_589_nm": 0.016, "abbe_number": 15, "onset_of_direct_absorption_at_1_per_μm_eV": 3.15, "onset_above_band_gap_eV": 0.08, "onset_of_direct_absorption_at_10_per_μm_eV": 4.12, "direct_absorption_at_589_nm_per_μm": 0, "efficiency_of_an_ideal_solar_cell_0.5_μm_thick_by_direct_absorption_percent": 3.0}, "structure": {"cell": {"a": 5.453, "c": 11.308}, "sites": [["Zn", "2a", 0, 0, 0], ["Al", "4d", 0, 0.5, 0.25], ["Se", "8i", 0.2369, 0.2369, 0.3775]], "relaxed_in": "r²SCAN", "starting_structure": "a calculated one from the Alexandria database"}, "ground_state": {"method": "r²SCAN", "program": "dft", "energy_above_hull_meV_per_atom": 9, "magnetic_order": "none"}, "notes_on_the_results": {"notes": ["Every transition is moved up by 0.39 eV, which makes the least direct gap 3.08 eV, as in HSE06. That is also its band gap.", "The transition across r²SCAN's least direct gap, at Γ, is allowed: its Kane energy 2|p|²/m is 5.50 eV, as a mean over polarisations (8.2 across c and 0.00 along c). That is summed over the 2 transitions within about 0.03 eV of the lowest.", "Some polarisation reaches 1 per μm at 3.12 eV, and at 3.36 eV all of them do, a spread of 0.24 eV. By axis, it is first reached at 3.12 eV across c and 3.36 eV along c.", "Up to 10 eV, the mean ε₂, smoothed by 0.1 eV, has a peak of 13 at 6.1 eV.", "Sunlight (AM1.5G) offers 1.5 mA/cm² above the band gap of 3.08 eV, of which a film 500 nm thick on a mirror, with no reflection at its front, absorbs 1.2. With only the radiative loss of a perfect absorber with that gap, a film's efficiency would be 3.0%.", "Spin–orbit coupling, which is left out, narrows the least direct gap by 0.13 eV, and may move the onsets by as much.", "The remaining notes are on the crystal's structure and ground state.", "The crystal lies 9 meV per atom above another structure of this formula, a measured one (COD 1537366) in space group I-4."]}, "run_times": {"this_property": ["HSE06 single point with band energies (7 atoms, 75 k-points, bands at 4 k-points): 17 s on 16 vCPUs (AMD EPYC).", "r²SCAN single point with independent-particle optics (7 atoms, 5×5×5 k-mesh, 73 bands, k·p interpolation between the k-points): 29 s on 4 vCPUs (AMD EPYC).", "r²SCAN single point with independent-particle optics (7 atoms, 5×5×5 k-mesh, 1 k-point for the optics, 15 empty bands): 10 s on 4 vCPUs (AMD EPYC).", "Together these used 7.1 vCPU-minutes."]}}